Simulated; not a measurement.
{"title": "Selective deposition: a molecule's loss from a full layer of pyrrole on bare Cu(111), by H₂ [hydrogen]", "notation": "A star marks what is bound to the surface. Where an atom or a bond is called the face's, it may be the layer's.", "scope": "Only a few sorts of loss were searched, and “the by-product” is whatever leaves the layer. The co-reactant has to react within the layer. Any that splits elsewhere on the metal and diffuses in is left out. No other isomer of what leaves was searched.", "series": [{"series": "Selective deposition: a molecule's loss from a layer of pyrrole on each surface, by H₂ [hydrogen]", "what_changes": "the surface"}, {"series": "Selective deposition: a molecule's loss from a layer of each inhibitor on bare Cu(111), by H₂ [hydrogen]", "what_changes": "the inhibitor"}, {"series": "Selective deposition: a molecule's loss from a layer of pyrrole on bare Cu(111), by each co-reactant", "what_changes": "the co-reactant"}], "method": {"slab": "The slab was cut from the bulk crystal, with 4 atomic layers. The lowest 2 are held at the bulk's places. Its pattern was then repeated in a wider cell. It carries a layer of C₄H₄N from pyrrole, held by N–Cu and C–Cu bonds (pyrrole → C₄H₄N* + ½ H₂), with 6 in the cell, or 4.0 per nm². Learned potentials proposed that packing, and it's full by our own criterion. For each sort of loss up to three molecules were tried, from the half that the potential finds better held (or the nearest pairs, for a disulfide), and the easiest is given. A weaker one may go sooner, and the last ones later. For this record DFT relaxed all but the 54 held atoms of the slab's 162 (Cu₁₀₈C₂₄H₂₄N₆), in a periodic cell of 13.08 by 13.08 Å at 120° (1.48 nm²) that is 27.5 Å high.", "dft": "Plane-wave PAW DFT, with a cutoff of 510 eV (around which the plane waves fade out), a 2×2 mesh of k-points shifted from Γ by 0.5 and 0.5 of a step, Gaussian smearing of 0.2 eV and a dipole correction. Each gas is one molecule in a box, at the same cutoff. Structures were converged on r²SCAN+rVV10's own forces, to 0.03 eV/Å unless a doubt says otherwise, by our optimiser, in which a learned potential only chooses the next point. Each energy is then a single point with a search for lower electronic states, magnetic ones included. The values in optB88-vdW, rev-vdW-DF2 and RPBE are such single points on r²SCAN+rVV10's structures, and not those methods' own minima or saddles. RPBE has no dispersion term, so can put a state that dispersion binds, as it does a large adsorbed molecule, far too high.", "search_for_poses": "The bound state is the lowest unreacted one that the searches for reactions met, so only places near the reacting sites were tried.", "search_for_reactions": "The sorts of reaction were chosen by rule, from the molecule's groups and the face's sites. Each was searched with the potential PET-MAD (PET-MAD-S 1.6, learned from r²SCAN without spin), with D3(BJ) added, from many docked starts at a few sites of each kind, by climbing from half-made bonds and by driving them. DFT followed the likeliest paths of the likeliest sorts, going by their tops and by how firmly their products are held. A product is its own path's, and a lower one may lie at another site. A saddle has a negative curvature in DFT, and was followed down on both sides. No barrier was searched for between the gas, the bound state and a path's own start. A lower path, or another reaction altogether, may exist.", "warnings": "The optimiser's points go through the program's interface for dynamics, which can warn of a trajectory's energy whenever the search jumps to an unrelated structure. A real change of electronic state at a given structure shows against its single point, and is then listed as a doubt.", "states": "All of these are r²SCAN+rVV10's, unless a key names another method. An atom's number is its place in the cell, and a bonded neighbour is any atom within about 1.3 times the sum of the covalent radii, which at a saddle can be a mere contact. Energies count from the surface before the step, with any arriving gas far away. An imaginary wavenumber is from DFT's curvature along a direction that the optimiser's model gave, so its size is a lower limit. Where a molecule has no bound empty level, its LUMO is a state of its box. The dipole is the whole cell's, and is positive where its positive end is on top. Lists of vibrations hold the other atoms still, and so can give a smaller imaginary one. Positions are those of the molecule and the atoms that hold it, with the vacuum along +z."}, "known_errors": ["This method's transition states missed our check against measurements: r²SCAN+rVV10 put 18 of 19, mostly of small molecules on silicon and metals, lower against the gas than experiments do, and was off by 0.38 eV on average (76% of their mean size, or 3.7 decades in a rate at 250 °C), and rev-vdW-DF2 by 0.30 eV (59%). A second check judged r²SCAN+rVV10's mean errors by pass marks that we fixed beforehand. Its measurements are mostly of small molecules, and its desorptions mostly of weakly bound ones, near 200 K. The 55 free-energy barriers to desorption from metals were 22% off, mostly too high, which passes, but is no better than guessing one value for all (rev-vdW-DF2 was 30% off, mostly too low, and misses). Without Au and Ag r²SCAN+rVV10's error is 32%, which would miss. The 31 on bare oxides and graphite were 18% off, which passes (rev-vdW-DF2 was 29% off, and misses). The 20 prefactors of desorption were 1.5 decades off, mostly too high, which only just passes, but is no better than guessing one value for all. The 16 free-energy barriers to a first reaction on metals were 26% off, mostly too low, which misses (rev-vdW-DF2 was 26% off, mostly too low, and misses). The 14 free-energy barriers to a layer's decomposition on metals were 51% off, mostly too high, which misses, and is no better than guessing one value for all (rev-vdW-DF2 was 50% off, and misses). The worst was four times too high, in a perfect layer that left its fragments no free site, and 3 more layers gave no value. The 10 chances that a precursor reacts at a collision were 4.2 decades off, too high in 8, which misses, and is no better than guessing one value for all (rev-vdW-DF2 was 4.0 decades off, too high in 8, and misses). About half of those references are our estimates from the dose that saturates a face, whereas the calculation is for its best site. The 12 chances that H₂ or CH₄ reacts at a collision with a metal were 1.6 decades off, too high in 12, which passes (rev-vdW-DF2 was 1.0 decades off, too high in 10, and passes). The 43 full layers' densities were 27% off, which misses. On metals the outcome was right for 42 of 43 molecules that react on heating, and 18 of 27 that leave whole, which misses. Another 5 of its slowest cases hadn't ended. No rate was checked for a precursor of Mo, Ru or Hf, on a native oxide, or for any precursor on a layer.", "Outside the rates, energies are electronic ones, extrapolated to no smearing, with no zero-point, thermal or entropy terms and no spin–orbit coupling. They hold for this slab and coverage, and the slab's size wasn't varied for this case.", "The layer is one small, perfect patch, and its neighbours' rearranging adds noise to every energy. A molecule beside a gap, a step or an earlier loss may go much sooner. One that has made further bonds to the face or to its neighbours, which this layer leaves out, may go much later.", "These are calculated steps on ideal slabs, and no forecast of whether or where a film grows, even where the methods agree. A rule that we built on such steps called 22 of 50 published cases of selective deposition rightly (44%), where always saying “no selectivity” gets 25."], "doubts": ["Some of these results are doubtful; see the notes after them."], "binding": {"value": {"quantity": "adsorption energy, which is negative where it binds. With its sign turned it's the barrier to desorption, if none lies in the way of adsorption", "eV": {"r²SCAN+rVV10": -0.06, "optB88-vdW": -0.09, "rev-vdW-DF2": -0.07, "RPBE": 0.03}, "agreement": "The slab's 3 methods with dispersion agree on the sign, and span 0.03 eV, about a value near zero."}, "held_by": "no bond or hydrogen bond, going by distances", "shortest_distances_Å": {"its H to the face's N": 2.85}, "states": {"the surface alone": {"bonded_neighbours_Å": {"N112": "C113 1.38, C111 1.38, Cu103 2.05", "C113": "H117 1.08, N112 1.38, C109 1.41, Cu102 2.18"}, "bader_charges_e": {"N112": -1.16, "C113": 0.28}, "work_function_eV": 4.48, "dipole_e_Å": 0.39}, "the free molecule": {"bonded_neighbours_Å": {"H163": "H164 0.74"}, "bader_charges_e": {"H163": 0.0}, "homo_lumo_gap_eV": {"r²SCAN+rVV10": 10.91}}, "the bound molecule": {"bonded_neighbours_Å": {"N112": "C111 1.38, C113 1.38, Cu103 2.04", "C113": "H117 1.08, N112 1.38, C109 1.41, Cu102 2.18", "H163": "H164 0.74"}, "bader_charges_e": {"N112": -1.17, "C113": 0.29, "H163": 0.01, "sum over the atoms from the gas": 0.0}, "work_function_eV": 4.49, "dipole_e_Å": 0.38}}, "vibrations": {"method": "r²SCAN+rVV10, harmonic, with imaginary wavenumbers written as negative", "moving_atoms": "H2", "zero_point_energy_less_the_reactants_eV": 0.04, "wavenumbers_per_cm": [4381, 190, 171, 157, 89, 44]}, "positions_Å": "Cu102 2.86 10.03 12.14; Cu103 5.12 11.22 12.26; C109 3.03 8.85 14.63; C111 5.24 9.09 14.26; N112 4.68 10.34 14.05; C113 3.33 10.18 14.27; H117 2.69 11.05 14.39; H163 5.02 10.99 16.81; H164 4.64 10.51 17.23"}, "reactions": [{"sort": "the group's replacement by the co-reactant", "equation": "C₄H₄N* + H₂ → pyrrole + H*", "reacting_bonds": {"where_the_path's_search_began": "at a Cu atom bonded to nine Cu, for the second molecule that was tried", "bonds_to_form": ["H164–N148"], "bonds_to_break": ["H163–H164"], "pairs_that_the_search_drew_together": ["H163–Cu93"], "bonds_free_to_break_or_stay": ["C147–Cu83", "N148–Cu98", "C149–Cu94"]}, "outcome": "One saddle was found on the path. The product has a lower form, which a learned potential found and DFT relaxed, and the way to it wasn't calculated.", "values": [{"quantity": "barrier, from the bound molecule to the highest saddle", "eV": {"r²SCAN+rVV10": 0.79, "optB88-vdW": 0.96, "rev-vdW-DF2": 0.88, "RPBE": 1.12}, "agreement": "The slab's 3 methods with dispersion span 0.17 eV, or 22% of r²SCAN+rVV10's value."}, {"quantity": "energy of the highest saddle, from the reactants apart", "eV": {"r²SCAN+rVV10": 0.73, "optB88-vdW": 0.86, "rev-vdW-DF2": 0.81, "RPBE": 1.14}, "agreement": "The slab's 3 methods with dispersion agree on the sign, and span 0.13 eV, or 18% of r²SCAN+rVV10's value. RPBE, without dispersion, has the same sign as r²SCAN+rVV10."}, {"quantity": "reaction energy with all the products on the surface, from the reactants apart", "eV": {"r²SCAN+rVV10": -0.71, "optB88-vdW": -0.6, "rev-vdW-DF2": -0.64, "RPBE": -0.61}, "agreement": "The slab's 3 methods with dispersion agree on the sign, and span 0.11 eV, or 15% of r²SCAN+rVV10's value. RPBE, without dispersion, has the same sign as r²SCAN+rVV10."}, {"quantity": "reaction energy with the by-product in the gas, from the reactants apart", "eV": {"r²SCAN+rVV10": 0.36, "optB88-vdW": 0.34, "rev-vdW-DF2": 0.19, "RPBE": -1.33}, "agreement": "The slab's 3 methods with dispersion agree on the sign, and span 0.17 eV, or 47% of r²SCAN+rVV10's value. RPBE, without dispersion, has the opposite sign to r²SCAN+rVV10."}, {"quantity": "the same, with the product in its settled form", "eV": {"r²SCAN+rVV10": 0.12, "optB88-vdW": 0.2, "rev-vdW-DF2": 0.02, "RPBE": -1.34}, "agreement": "The slab's 3 methods with dispersion agree on the sign, and span 0.18 eV, or 150% of r²SCAN+rVV10's value. RPBE, without dispersion, has the opposite sign to r²SCAN+rVV10."}, {"quantity": "desorption energy of the by-product, which includes the surface's relaxation afterwards, with no barrier searched for", "eV": {"r²SCAN+rVV10": 1.07, "optB88-vdW": 0.95, "rev-vdW-DF2": 0.82, "RPBE": -0.72}, "agreement": "The slab's 3 methods with dispersion agree on the sign, and span 0.25 eV, or 23% of r²SCAN+rVV10's value. RPBE, without dispersion, has the opposite sign to r²SCAN+rVV10."}], "states": [{"state": "the path's start", "is": "a minimum", "energy_eV": 0.05, "lengths_Å": {"H164–N148": 2.81, "H163–H164": 0.74, "H163–Cu93": 4.85, "C147–Cu83": 2.48, "N148–Cu98": 3.1, "C149–Cu94": 2.68}, "other_bonds_since_the_reactants": "Cu83–C146 and Cu94–N148 formed"}, {"state": "the saddle", "is": "a saddle", "energy_eV": 0.73, "lengths_Å": {"H164–N148": 1.43, "H163–H164": 0.93, "H163–Cu93": 1.71, "C147–Cu83": 2.54, "N148–Cu98": 3.09, "C149–Cu94": 2.68}, "angles_deg": {"H163–H164–N148": 170, "Cu98–N148–H164": 79}, "imaginary_wavenumber_per_cm": 943, "bonded_neighbours_Å": {"Cu83": "C146 2.28, 9 Cu at 2.49 to 2.63", "Cu93": "H163 1.71, 9 Cu at 2.44 to 2.59", "Cu94": "N148 2.13, 9 Cu at 2.45 to 2.63", "Cu98": "9 Cu at 2.43 to 2.59", "C147": "H152 1.09, N148 1.38, C146 1.41", "N148": "C147 1.38, C149 1.38, Cu94 2.13", "C149": "H153 1.08, N148 1.38, C145 1.40", "H163": "H164 0.93, Cu93 1.71", "H164": "H163 0.93"}, "bader_charges_e": {"Cu83": 0.13, "Cu93": 0.1, "Cu94": 0.15, "Cu98": 0.06, "C147": 0.3, "N148": -1.23, "C149": 0.35, "H163": -0.32, "H164": 0.33}, "work_function_eV": 4.5, "dipole_e_Å": 0.37, "other_bonds_since_the_reactants": "Cu83–C146 formed, and Cu99–N139 parted"}, {"state": "the path's end", "is": "a minimum", "energy_eV": -0.71, "lengths_Å": {"H164–N148": 1.02, "H163–H164": 2.52, "H163–Cu93": 1.7, "C147–Cu83": 3.14, "N148–Cu98": 4.19, "C149–Cu94": 3.33}, "bonded_neighbours_Å": {"Cu83": "9 Cu at 2.49 to 2.57", "Cu93": "H163 1.70, 9 Cu at 2.46 to 2.55", "Cu94": "H163 1.74, 9 Cu at 2.47 to 2.55", "Cu98": "9 Cu at 2.42 to 2.56", "C147": "H152 1.08, N148 1.36, C146 1.39", "N148": "H164 1.02, C147 1.36, C149 1.36", "C149": "H153 1.07, N148 1.36, C145 1.39", "H163": "Cu93 1.70, Cu89 1.71, Cu94 1.74", "H164": "N148 1.02"}, "bader_charges_e": {"Cu83": 0.1, "Cu93": 0.12, "Cu94": 0.11, "Cu98": 0.02, "C147": 0.42, "N148": -1.33, "C149": 0.4, "H163": -0.31, "H164": 0.47}, "work_function_eV": 4.36, "dipole_e_Å": 0.49, "other_bonds_since_the_reactants": "Cu89–H163 and Cu94–H163 formed, and Cu99–N139 parted"}, {"state": "the surface after the step", "is": "a minimum", "lengths_Å": {"H163–Cu93": 1.7}, "bonded_neighbours_Å": {"Cu83": "9 Cu at 2.47 to 2.54", "Cu93": "H163 1.70, 9 Cu at 2.45 to 2.57", "Cu94": "H163 1.70, 9 Cu at 2.49 to 2.55", "Cu98": "9 Cu at 2.44 to 2.56", "H163": "Cu94 1.70, Cu93 1.70, Cu89 1.75"}, "bader_charges_e": {"Cu83": 0.0, "Cu93": 0.12, "Cu94": 0.1, "Cu98": 0.01, "H163": -0.29}, "work_function_eV": 4.55, "dipole_e_Å": 0.33, "other_bonds_since_the_reactants": "Cu89–H163, Cu94–H163 and Cu99–C140 formed, and Cu99–N139 parted"}, {"state": "the leaving gas", "is": "a molecule of C₄H₅N", "lengths_Å": {"H164–N148": 1.0}, "bonded_neighbours_Å": {"C147": "H152 1.08, N148 1.37, C146 1.37", "N148": "H164 1.00, C147 1.37, C149 1.37", "C149": "H153 1.08, N148 1.37, C145 1.37", "H164": "N148 1.00"}, "bader_charges_e": {"C147": 0.39, "N148": -1.3, "C149": 0.39, "H164": 0.42}, "homo_lumo_gap_eV": {"r²SCAN+rVV10": 5.09}}, {"state": "the settled product", "bonded_neighbours_Å": {"Cu83": "H163 1.73, 9 Cu at 2.49 to 2.55", "Cu93": "9 Cu at 2.44 to 2.54", "Cu94": "H163 1.74, 9 Cu at 2.47 to 2.59", "Cu98": "H163 1.71, 9 Cu at 2.47 to 2.57", "H163": "Cu98 1.71, Cu83 1.73, Cu94 1.74"}, "bader_charges_e": {"Cu83": 0.11, "Cu93": 0.01, "Cu94": 0.14, "Cu98": 0.11, "H163": -0.31}, "work_function_eV": 4.49, "dipole_e_Å": 0.38}], "vibrations_at_its_top": {"method": "r²SCAN+rVV10, harmonic, with imaginary wavenumbers written as negative", "moving_atoms": "C4H6N", "zero_point_energy_less_the_reactants_eV": 0.07, "wavenumbers_per_cm": [3235, 3220, 3186, 3148, 1856, 1436, 1413, 1386, 1361, 1288, 1245, 1157, 1116, 1074, 1035, 1010, 894, 891, 868, 837, 799, 787, 732, 614, 595, 395, 212, 188, 147, 128, 120, 107, -953]}, "positions_Å": {"the saddle": "Cu83 -1.41 2.45 12.22; Cu93 -5.86 2.59 12.15; Cu94 -3.65 3.81 12.09; Cu98 -3.61 1.30 12.09; C145 -1.40 3.88 14.65; C146 -1.60 2.48 14.49; C147 -2.97 2.31 14.21; N148 -3.60 3.54 14.21; C149 -2.65 4.49 14.48; H150 -0.49 4.36 14.96; H151 -0.90 1.69 14.74; H152 -3.57 1.41 14.30; H153 -2.94 5.52 14.66; H163 -5.88 3.16 13.75; H164 -5.01 3.38 13.99", "the surface after the step": "Cu83 -1.46 2.53 12.10; Cu89 -5.86 4.98 12.19; Cu93 -5.80 2.54 12.11; Cu94 -3.62 3.75 12.16; Cu98 -3.61 1.26 12.07; H163 -5.05 3.71 13.08"}}], "rates": {"about": "Rates are by transition-state theory, from each named method's energies on r²SCAN+rVV10's structures, with a value for each temperature. The spread is the range of the methods' logarithms. rev-vdW-DF2 and optB88-vdW are close kin, so their agreement shows little. Gases are ideal, with their translation, rigid rotation, symmetry number and spin. Calculated vibrations are r²SCAN+rVV10's harmonic ones, of the whole molecule and of the surface's light atoms that it engages. A small imaginary one counts as real, and any under 50 cm⁻¹ is raised to that. Every site is taken to cover 0.2 nm², to match the calculated one, to ignore its neighbours and to trap each molecule that strikes it while it's empty. Desorption follows from that by detailed balance. “At once” marks a constant over kT/h, about 10¹³ s⁻¹, where this theory fails and no spread is given. A reaction's rate is how fast an unreacted site is converted for good, if that were its only reaction. A layer's group that leaves as a molecule counts as lost only once it's in the gas. The rate includes the wait for a molecule, so it can't exceed the collisions, and methods that all reach that limit may still differ on the barrier. Tunnelling, other conformers and a weakly bound molecule's free gliding are left out, so the spread isn't the whole error. These are single steps on an ideal face, and not rates of growth.", "celsius": [150, 250, 350, 450], "gas_pressure_Pa": 10, "log10_collisions_with_a_site_per_second": [5.3, 5.2, 5.2, 5.1], "the_whole_molecule": {"vibrations": "calculated", "entropy_of_adsorption_J_per_mol_K_at_250_C_and_1_bar": -58, "desorption": {"log10_prefactor_per_second_at_250_C": 12.0, "arrhenius_activation_energy_eV_at_250_C": {"optB88-vdW": 0.0}, "log10_rate_constant_per_second": {"r²SCAN+rVV10": [12.3, 12.3, 12.2, 12.2], "rev-vdW-DF2": [12.2, 12.2, 12.2, 12.1], "optB88-vdW": [12.0, 12.0, 12.0, 12.0], "spread": [0.3, 0.3, 0.2, 0.2]}}, "log10_share_of_sites_taken_if_it_did_not_react": {"r²SCAN+rVV10": [-7.1, -7.1, -7.0, -7.0], "rev-vdW-DF2": [-7.0, -7.0, -7.0, -7.0], "optB88-vdW": [-6.7, -6.8, -6.8, -6.8], "spread": [0.4, 0.3, 0.2, 0.2]}}, "reactions": [{"equation": "C₄H₄N* + H₂ → pyrrole + H*", "vibrations": "calculated", "over_its_transition_state_from_the_bound_molecule": {"log10_prefactor_per_second_at_250_C": 9.7, "arrhenius_activation_energy_eV_at_250_C": {"r²SCAN+rVV10": 0.73, "rev-vdW-DF2": 0.82, "optB88-vdW": 0.9}, "log10_rate_constant_per_second": {"r²SCAN+rVV10": [0.9, 2.6, 3.7, 4.6], "rev-vdW-DF2": [-0.1, 1.8, 3.1, 4.0], "optB88-vdW": [-1.0, 1.0, 2.4, 3.4], "spread": [1.9, 1.6, 1.3, 1.2]}}, "log10_reverse_rate_constant_per_second": {"r²SCAN+rVV10": [-2.3, 0.6, 2.6, 4.1], "rev-vdW-DF2": [-2.4, 0.6, 2.6, 4.0], "optB88-vdW": [-2.6, 0.4, 2.4, 3.9], "spread": [0.3, 0.2, 0.2, 0.2]}, "desorption_of_its_by_product": {"log10_prefactor_per_second_at_250_C": 17.1, "arrhenius_activation_energy_eV_at_250_C": {"r²SCAN+rVV10": 0.96, "rev-vdW-DF2": 0.72, "optB88-vdW": 0.84}, "log10_rate_constant_per_second": {"r²SCAN+rVV10": [5.6, 7.9, 9.3, 10.4], "rev-vdW-DF2": [8.5, 10.2, 11.3, 12.1], "optB88-vdW": [7.1, 9.0, 10.3, 11.2], "spread": [2.9, 2.3, 2.0, 1.7]}}, "log10_chance_that_a_colliding_molecule_reacts_before_it_leaves": {"r²SCAN+rVV10": [-11.4, -9.7, -8.5, -7.6], "rev-vdW-DF2": [-12.3, -10.4, -9.1, -8.2], "optB88-vdW": [-13.0, -10.9, -9.6, -8.5], "spread": [1.6, 1.2, 1.1, 0.9]}, "log10_rate_per_site_per_second": {"r²SCAN+rVV10": [-6.1, -4.4, -3.3, -2.5], "rev-vdW-DF2": [-7.1, -5.2, -3.9, -3.0], "optB88-vdW": [-7.7, -5.7, -4.4, -3.4], "spread": [1.6, 1.3, 1.1, 0.9]}}]}, "notes_on_the_results": {"doubts": ["The layer is crowded, in that its weakest molecule gains 0.3 eV less than a lone one in r²SCAN+rVV10. Any one molecule's loss can relieve that, so a fast loss may only thin the layer."]}, "run_times": ["r²SCAN+rVV10 relaxation, with the learned potential PET-MAD choosing the steps, 6 runs (154 to 164 atoms): 205 to 710 s each on 16 vCPUs (AMD EPYC).", "r²SCAN+rVV10 single point, with a search for lower electronic states, 9 runs (154 to 164 atoms): 1,221 to 1,687 s each on 16 vCPUs (AMD EPYC).", "r²SCAN+rVV10 relaxation of a molecule in the DFT code, with the learned potential PET-MAD choosing the steps, 2 runs (2 to 10 atoms): 15 to 35 s each on 8 vCPUs (AMD EPYC).", "r²SCAN+rVV10 single point of a molecule in the DFT code, with a search for lower electronic states, 2 runs (2 to 10 atoms): 15 to 31 s each on 8 vCPUs (AMD EPYC).", "search for the step's paths with the learned potential PET-MAD and D3(BJ) (164 atoms): 6,175 s on 32 vCPUs (AMD EPYC).", "r²SCAN+rVV10 search for saddles and their ends in the DFT code, with the learned potential PET-MAD choosing the steps (164 atoms): 6,899 s on 16 vCPUs (AMD EPYC).", "anneals by molecular dynamics, and relaxations with a learned potential, and not DFT (154 atoms): 77 s on one shared H100.", "rev-vdW-DF2 single point, with a search for lower electronic states, 2 runs (154 to 162 atoms): 457 to 826 s each on 16 vCPUs (AMD EPYC, Intel Xeon).", "optB88-vdW single point, with a search for lower electronic states, 2 runs (154 to 162 atoms): 585 to 738 s each on 16 vCPUs (AMD EPYC).", "RPBE single point, with a search for lower electronic states, 2 runs (154 to 162 atoms): 476 to 641 s each on 16 vCPUs (AMD EPYC).", "rev-vdW-DF2 single point of a molecule in the DFT code, with a search for lower electronic states, 2 runs (2 to 10 atoms): 9 to 32 s each on 8 vCPUs (AMD EPYC).", "optB88-vdW single point of a molecule in the DFT code, with a search for lower electronic states, 2 runs (2 to 10 atoms): 10 to 26 s each on 8 vCPUs (AMD EPYC).", "RPBE single point of a molecule in the DFT code, with a search for lower electronic states, 2 runs (2 to 10 atoms): 5 to 18 s each on 8 vCPUs (AMD EPYC).", "rev-vdW-DF2 single points on 4 structures in the DFT code, with a search for lower electronic states (164 atoms): 2,944 s on 16 vCPUs (AMD EPYC).", "optB88-vdW single points on 4 structures in the DFT code, with a search for lower electronic states (164 atoms): 2,339 s on 16 vCPUs (AMD EPYC).", "RPBE single points on 4 structures in the DFT code, with a search for lower electronic states (164 atoms): 3,015 s on 16 vCPUs (Intel Xeon).", "r²SCAN+rVV10 force constants by finite differences in the DFT code, 5 runs (154 to 164 atoms): 257 to 3,883 s each on 16 vCPUs (AMD EPYC).", "r²SCAN+rVV10 force constants by finite differences in the DFT code, 2 runs (2 to 10 atoms): 29 to 270 s each on 8 vCPUs (AMD EPYC)."]}